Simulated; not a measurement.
{"formula": "Ag3Sb4F24", "space_group": "I-43d", "property": "magnetic moments under pressure", "method": {"name": "r²SCAN, from cells of slightly less and more volume with the shape and atoms relaxed, at 0 K", "program": "dft", "known_error": "In our tests of r²SCAN on three strongly magnetic metals, the net moment's fall with pressure was within 12% of the measured one in two of them, but three times too small in YFe₂, and in 29 crystals whose d ln m/d ln V was 1 or more, another meta-GGA found no magnetic order in half, and typically differed by a factor of two in the rest."}, "notes": ["The values leave out spin–orbit coupling.", "The remaining notes are on the crystal's structure and ground state.", "Without a U, r²SCAN can turn an insulating oxide or halide with moments into a metal.", "r²SCAN can give a metal moments that are too large, or that the real one lacks, and can choose the wrong order."], "caution": "Some of these results are doubtful; see the notes after them.", "values": {"log_moment_slope_with_log_volume": null, "hydrostatic_bulk_modulus_GPa": 23.0}, "structure": {"cell": {"a": 12.349}, "sites": [["Ag", "12a", 0.375, 0, 0.25], ["Sb", "16c", 0.0621, 0.0621, 0.0621], ["F", "48e", 0.0144, 0.4341, 0.3965], ["F", "48e", 0.0125, 0.1348, 0.1865]], "relaxed_in": "r²SCAN", "starting_structure": "a calculated one from the Materials Project"}, "ground_state": {"method": "r²SCAN", "program": "dft", "energy_above_hull_meV_per_atom": 0, "magnetic_order": "ferromagnetic"}, "notes_on_the_results": {"notes": ["With 2% less and more volume (steps of 0.02 in ln V), and the shape and atoms relaxed, in the same magnetic order, the pressure changes by +0.50 and −0.41 GPa, which is a bulk modulus of 23.0 GPa.", "The moments are too weak for a slope, at 0.035 μB per atom. From the squeezed cell to the stretched one, the integral of the spin density's size is 0.035, 0.035 and 0.035 μB per atom.", "Its elastic constants didn't settle whether the structure is mechanically stable, and these results are for it with its symmetry kept.", "The remaining notes are on the crystal's structure and ground state.", "The Ag ions lie on a symmetry axis and, by a rough count from the net moment, may have their d level partly filled. Uniform strains that split it led to no clearly lower state, but no run started from a Jahn–Teller distortion that alternates from ion to ion. So r²SCAN could have missed a gap that needs such a distortion, or an order of the orbitals or charges.", "The ground state's Fermi level lies about 0.3 eV above a gap of about 0.4 eV, with 4 electrons between them for every 62 atoms, and less than 0.1 eV below a gap of about 2.7 eV, with 2 holes between them for every 62 atoms. A functional without exact exchange, or a high symmetry, can spread out a carrier that the real crystal traps."]}, "run_times": {"this_property": ["r²SCAN relaxation in a fixed cell, 3 runs (62 atoms, 5×5×5 k-mesh, spin-polarised): from 2.0 min (2 steps) to 4.5 min (6 steps) on 16 vCPUs (AMD EPYC), summing to 10 min."]}}